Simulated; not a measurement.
{"formula": "Sr2TaMoO6", "space_group": "I4/m", "property": "surface energy and band edges", "of": {"face": "(1 1 0)", "terminations": ["O, with TaMoO2 at 0.39 Å beneath it as cut", "Sr2O2, with O at 1.62 Å beneath it as cut"]}, "method": {"name": "r²SCAN+U (U = 2.7 eV on Mo) on a slab, with HSE06 for the band edges that are marked so", "program": "dft", "known_error": "Magnets with a gap are untested, and on ten faces of other crystals ionisation energies were on average 0.8 eV too low in r²SCAN and 0.4 eV off in HSE06, and up to 1.7 and 1.1 too low. No slab in those tests had a U."}, "notes": ["The slab was started in the crystal's magnetic order, and no other was tried at the face.", "The band edges are the crystal's own, and leave out the face's states in the gap, which either side may hold.", "The moments are sizes, for each element's outermost atoms, however deep those lie. Each is within a sphere whose radius is about 0.4 of its atom's shortest bond, so a change in that bond at the face changes the value by that alone.", "The cut breaks 24.4 Sr–O (2.61 to 3.14 Å), 3.1 Mo–O (2.11 Å) and 3.1 Ta–O (1.98 Å) bonds per nm², for the two new faces together.", "The slab's two sides differ, so its energy and stress are their means, and any pair of numbers is in the order of the terminations.", "With a U, the d or f electrons at a face may have several states, and no other was sought.", "The slab is bare and stoichiometric. A learned potential (PET-OMat) chose its cut and starting positions, from which r²SCAN+U relaxed it, with its middle held. A reconstruction may have been missed.", "The values leave out spin–orbit coupling.", "The remaining notes are on the crystal's structure and ground state.", "The gap in r²SCAN+U may be too narrow, but a U on Mo or W can also open a gap in a crystal that is really a metal.", "r²SCAN+U can choose the wrong magnetic order, or give one to a crystal that really has none."], "caution": "Some of these results are doubtful; see the notes after them.", "values": {"mean_surface_energy_J_per_m2": 1.35, "ionisation_energy_eV": [4.22, 2.74], "electron_affinity_eV": [2.0, 0.52], "ionisation_energy_hse06_eV": [4.04, 2.52], "electron_affinity_hse06_eV": [2.03, 0.51], "empty_surface_states_below_conduction_bottom_eV": 0.2, "mean_tensile_surface_stress_averaged_over_directions_N_per_m": 1.1, "outer_atoms_move_out_from_slab_middle_A": [{"O": -0.11}, {"O": 0.02, "Sr": -0.2}], "moment_within_spheres_of_topmost_atoms_μB": [{"Mo": 1.6}, {"Mo": 1.62}], "their_moment_within_spheres_in_the_crystal_μB": [{"Mo": 1.66}, {"Mo": 1.66}]}, "structure": {"cell": {"a": 5.674, "c": 8.161}, "sites": [["Sr", "4d", 0, 0.5, 0.25], ["Ta", "2a", 0, 0, 0], ["Mo", "2b", 0, 0, 0.5], ["O", "4e", 0, 0, 0.2428], ["O", "8h", 0.194, 0.2902, 0]], "relaxed_in": "r²SCAN+U (U = 2.7 eV on Mo)", "starting_structure": "a calculated one, made by putting other elements into a structure from the Materials Project or the Crystallography Open Database and relaxing it with the learned potential PET-OMat", "slab": {"atoms": 100, "thickness_A": 20.1, "surface_cell": {"a": 8.02, "b": 8.16, "gamma": 90.0}}}, "ground_state": {"method": "r²SCAN+U", "program": "dft", "energy_above_hull_meV_per_atom": 0, "magnetic_order": "antiferromagnetic"}, "notes_on_the_results": {"notes": ["The lowest of the face's empty states lies only 0.72 eV under the lower of the two vacuum levels. If it's on that side, it may reach well outside the face.", "The remaining notes are on the crystal's structure and ground state.", "The lowest calculated mixture of competing phases rests on the fitted energy of Mo, with which that metal's compounds are usually off by 0.1 eV for each of its atoms, and seldom by over 0.3. Alloys and other metal-rich compounds of Mo are left out in r²SCAN+U, and one of them might lower the mixture."]}, "run_times": {"this_property": ["The learned potential PET-OMat, first guess at the structure, which DFT may not use (20 atoms): 16 s on 4 vCPUs (AMD EPYC).", "The learned potential PET-OMat, screening and relaxations of candidate slabs, 4 runs: from 1.7 min (at most 96 atoms, 1 face) to 10 min (at most 200 atoms, 7 faces) on 16 vCPUs (AMD EPYC), summing to 20 min.", "r²SCAN+U single point, 16 runs (spin-polarised): from 40 s (40 atoms, 9 k-points, cell with vacuum) to 33 min (100 atoms, 60 k-points, cell with vacuum) on 16 vCPUs (Intel Xeon), summing to 97 min.", "r²SCAN+U single point, 3 runs (20 atoms, spin-polarised): from 17 s (48 k-points) to 31 s (72 k-points) on 4 vCPUs (Intel Xeon), summing to 69 s.", "r²SCAN+U relaxation in a fixed cell, 6 runs (spin-polarised, cell with vacuum): from 49 s (40 atoms, 9 k-points, 6 steps) to 4.8 min (100 atoms, 6 k-points, 10 steps) on 16 vCPUs (Intel Xeon), summing to 13 min.", "r²SCAN+U single point with band energies, 3 runs (spin-polarised, cell with vacuum): from 2.5 min (60 atoms, 16 k-points, bands at 20 k-points) to 11 min (100 atoms, 12 k-points, bands at 22 k-points) on 16 vCPUs (Intel Xeon), summing to 20 min.", "r²SCAN+U single point with band energies (20 atoms, 32 k-points, bands at 1 k-point, spin-polarised): 20 s on 4 vCPUs (Intel Xeon).", "HSE06 single point with band energies (20 atoms, 32 k-points, bands at 1 k-point, spin-polarised): 37 s on 16 vCPUs (AMD EPYC).", "PBEsol+U single point (20 atoms, 18 k-points, spin-polarised): 8 s on 4 vCPUs (AMD EPYC).", "HSE06 single point (20 atoms, 32 k-points, spin-polarised): 1.8 min on 16 vCPUs (AMD EPYC).", "HSE06 single point, 3 runs (spin-polarised, cell with vacuum): from 3.0 min (40 atoms, 9 k-points) to 11 min (60 atoms, 6 k-points) on 16 vCPUs (Intel Xeon), summing to 17 min.", "Together these used 45 vCPU-hours.", "These runs were for 5 cuts of its faces together."]}}